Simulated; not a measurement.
{"series": "dissociative adsorption, as the site changes (reaction: NH₃(g) → NH₂* + H*; crystal: InN; face: (10-10); cover of the other sites: none)", "what_changes": "the site", "about": "These values are gathered from the members' own records, and the series may have further members that aren't given here. A pair of members is compared in the methods that have both. The methods disagree on it if two put it in opposite orders, each by more than any stated margin, and it's otherwise too close to tell if one is within that margin. Signs are counted likewise. A percentage is null where the mean size is within the margin. Agreement between methods doesn't show that they're right.", "quantities": [{"quantity": "the barrier from the lowest earlier minimum on the surface to the saddle, in eV", "methods_and_checks": ["Plane-wave PAW DFT on slabs in the DFT code, with no zero-point terms. A learned potential proposed the structures, r²SCAN+rVV10 converged them, and any other method is a single point on those. This sort of step missed our check against measurements. Against 3 measured activation energies of hydrides' and HCl's sticking on Si(001) and Ge(001), with zero-point terms added and the lowest of our mechanisms for each, r²SCAN+rVV10 was off by 0.33 eV on average (98% of their mean size), and too low in each. On the same structures the error was 0.26 eV (77%) in HSE06-D3(BJ), 0.21 eV (62%) in rev-vdW-DF2, 0.19 eV (57%) in RPBE. An apparent activation energy of sticking is only a rough measure of the saddle's energy from the gas. RPBE has no dispersion term, so can put a state that dispersion binds, as it does a large adsorbed molecule, far too high. The methods' agreement is therefore also counted without it."], "members": [{"member": "at two bonded surface atoms (bare In and bare N)", "r²SCAN+rVV10": 0.77, "HSE06-D3(BJ)": 0.75, "rev-vdW-DF2": 0.76, "RPBE": 0.73}, {"member": "at two top atoms that face each other across a trough (bare In and bare N)", "r²SCAN+rVV10": 0.13, "HSE06-D3(BJ)": 0.14, "rev-vdW-DF2": 0.13, "RPBE": 0.14}], "agreement": {"margin": 0.03, "all methods but RPBE": {"on_each_member's_sign": {"agree": 2, "disagree": 0}, "on_each_pair's_order": {"agree": 1, "disagree": 0}}, "all methods": {"on_each_member's_sign": {"agree": 2, "disagree": 0}, "on_each_pair's_order": {"agree": 1, "disagree": 0}}, "HSE06-D3(BJ) against r²SCAN+rVV10": {"on_each_member's_sign": {"agree": 2, "disagree": 0}, "on_each_pair's_order": {"agree": 1, "disagree": 0}, "mean_difference": -0.005, "mean_absolute_difference_as_percent_of_the_mean_size": 3.3, "mean_absolute_difference_in_changes_between_members_as_percent_of_their_mean_size": 4.7}, "rev-vdW-DF2 against r²SCAN+rVV10": {"on_each_member's_sign": {"agree": 2, "disagree": 0}, "on_each_pair's_order": {"agree": 1, "disagree": 0}, "mean_difference": -0.005, "mean_absolute_difference_as_percent_of_the_mean_size": 1.1, "mean_absolute_difference_in_changes_between_members_as_percent_of_their_mean_size": 1.6}, "RPBE against r²SCAN+rVV10": {"on_each_member's_sign": {"agree": 2, "disagree": 0}, "on_each_pair's_order": {"agree": 1, "disagree": 0}, "mean_difference": -0.015, "mean_absolute_difference_as_percent_of_the_mean_size": 5.6, "mean_absolute_difference_in_changes_between_members_as_percent_of_their_mean_size": 7.8}}}, {"quantity": "the largest rise on the whole way from the reactants to the products, any desorption included, in eV", "methods_and_checks": ["Plane-wave PAW DFT on slabs in the DFT code, with no zero-point terms. A learned potential proposed the structures, r²SCAN+rVV10 converged them, and any other method is a single point on those. This sort of step missed our check against measurements. Against 3 measured activation energies of hydrides' and HCl's sticking on Si(001) and Ge(001), with zero-point terms added and the lowest of our mechanisms for each, r²SCAN+rVV10 was off by 0.33 eV on average (98% of their mean size), and too low in each. On the same structures the error was 0.26 eV (77%) in HSE06-D3(BJ), 0.21 eV (62%) in rev-vdW-DF2, 0.19 eV (57%) in RPBE. An apparent activation energy of sticking is only a rough measure of the saddle's energy from the gas. RPBE has no dispersion term, so can put a state that dispersion binds, as it does a large adsorbed molecule, far too high. The methods' agreement is therefore also counted without it."], "members": [{"member": "at two bonded surface atoms (bare In and bare N)", "r²SCAN+rVV10": 0.77, "HSE06-D3(BJ)": 0.75, "rev-vdW-DF2": 0.76, "RPBE": 0.73}, {"member": "at two top atoms that face each other across a trough (bare In and bare N)", "r²SCAN+rVV10": 0.13, "HSE06-D3(BJ)": 0.14, "rev-vdW-DF2": 0.13, "RPBE": 0.14}], "agreement": {"margin": 0.03, "all methods but RPBE": {"on_each_member's_sign": {"agree": 2, "disagree": 0}, "on_each_pair's_order": {"agree": 1, "disagree": 0}}, "all methods": {"on_each_member's_sign": {"agree": 2, "disagree": 0}, "on_each_pair's_order": {"agree": 1, "disagree": 0}}, "HSE06-D3(BJ) against r²SCAN+rVV10": {"on_each_member's_sign": {"agree": 2, "disagree": 0}, "on_each_pair's_order": {"agree": 1, "disagree": 0}, "mean_difference": -0.005, "mean_absolute_difference_as_percent_of_the_mean_size": 3.3, "mean_absolute_difference_in_changes_between_members_as_percent_of_their_mean_size": 4.7}, "rev-vdW-DF2 against r²SCAN+rVV10": {"on_each_member's_sign": {"agree": 2, "disagree": 0}, "on_each_pair's_order": {"agree": 1, "disagree": 0}, "mean_difference": -0.005, "mean_absolute_difference_as_percent_of_the_mean_size": 1.1, "mean_absolute_difference_in_changes_between_members_as_percent_of_their_mean_size": 1.6}, "RPBE against r²SCAN+rVV10": {"on_each_member's_sign": {"agree": 2, "disagree": 0}, "on_each_pair's_order": {"agree": 1, "disagree": 0}, "mean_difference": -0.015, "mean_absolute_difference_as_percent_of_the_mean_size": 5.6, "mean_absolute_difference_in_changes_between_members_as_percent_of_their_mean_size": 7.8}}}, {"quantity": "the saddle's energy from the gas, in eV", "methods_and_checks": ["Plane-wave PAW DFT on slabs in the DFT code, with no zero-point terms. A learned potential proposed the structures, r²SCAN+rVV10 converged them, and any other method is a single point on those. This sort of step missed our check against measurements. Against 3 measured activation energies of hydrides' and HCl's sticking on Si(001) and Ge(001), with zero-point terms added and the lowest of our mechanisms for each, r²SCAN+rVV10 was off by 0.33 eV on average (98% of their mean size), and too low in each. On the same structures the error was 0.26 eV (77%) in HSE06-D3(BJ), 0.21 eV (62%) in rev-vdW-DF2, 0.19 eV (57%) in RPBE. An apparent activation energy of sticking is only a rough measure of the saddle's energy from the gas. RPBE has no dispersion term, so can put a state that dispersion binds, as it does a large adsorbed molecule, far too high. The methods' agreement is therefore also counted without it."], "members": [{"member": "at two bonded surface atoms (bare In and bare N)", "r²SCAN+rVV10": -0.7, "HSE06-D3(BJ)": -0.71, "rev-vdW-DF2": -0.57, "RPBE": -0.16}, {"member": "at two top atoms that face each other across a trough (bare In and bare N)", "r²SCAN+rVV10": -1.35, "HSE06-D3(BJ)": -1.31, "rev-vdW-DF2": -1.2, "RPBE": -0.75}], "agreement": {"margin": 0.03, "all methods but RPBE": {"on_each_member's_sign": {"agree": 2, "disagree": 0}, "on_each_pair's_order": {"agree": 1, "disagree": 0}}, "all methods": {"on_each_member's_sign": {"agree": 2, "disagree": 0}, "on_each_pair's_order": {"agree": 1, "disagree": 0}}, "HSE06-D3(BJ) against r²SCAN+rVV10": {"on_each_member's_sign": {"agree": 2, "disagree": 0}, "on_each_pair's_order": {"agree": 1, "disagree": 0}, "mean_difference": 0.015, "mean_absolute_difference_as_percent_of_the_mean_size": 2.4, "mean_absolute_difference_in_changes_between_members_as_percent_of_their_mean_size": 7.7}, "rev-vdW-DF2 against r²SCAN+rVV10": {"on_each_member's_sign": {"agree": 2, "disagree": 0}, "on_each_pair's_order": {"agree": 1, "disagree": 0}, "mean_difference": 0.14, "mean_absolute_difference_as_percent_of_the_mean_size": 13.7, "mean_absolute_difference_in_changes_between_members_as_percent_of_their_mean_size": 3.1}, "RPBE against r²SCAN+rVV10": {"on_each_member's_sign": {"agree": 2, "disagree": 0}, "on_each_pair's_order": {"agree": 1, "disagree": 0}, "mean_difference": 0.57, "mean_absolute_difference_as_percent_of_the_mean_size": 55.6, "mean_absolute_difference_in_changes_between_members_as_percent_of_their_mean_size": 9.2}}}, {"quantity": "the adsorption energy, in eV", "methods_and_checks": ["Plane-wave PAW DFT on slabs in the DFT code, with no zero-point terms. A learned potential proposed the structures, r²SCAN+rVV10 converged them, and any other method is a single point on those. This sort of step missed our check against measurements. Against 3 measured activation energies of hydrides' and HCl's sticking on Si(001) and Ge(001), with zero-point terms added and the lowest of our mechanisms for each, r²SCAN+rVV10 was off by 0.33 eV on average (98% of their mean size), and too low in each. On the same structures the error was 0.26 eV (77%) in HSE06-D3(BJ), 0.21 eV (62%) in rev-vdW-DF2, 0.19 eV (57%) in RPBE. An apparent activation energy of sticking is only a rough measure of the saddle's energy from the gas. RPBE has no dispersion term, so can put a state that dispersion binds, as it does a large adsorbed molecule, far too high. The methods' agreement is therefore also counted without it."], "members": [{"member": "at two bonded surface atoms (bare In and bare N)", "r²SCAN+rVV10": -1.47, "HSE06-D3(BJ)": -1.46, "rev-vdW-DF2": -1.33, "RPBE": -0.9}, {"member": "at two top atoms that face each other across a trough (bare In and bare N)", "r²SCAN+rVV10": -1.47, "HSE06-D3(BJ)": -1.46, "rev-vdW-DF2": -1.33, "RPBE": -0.9}], "agreement": {"margin": 0.03, "all methods but RPBE": {"on_each_member's_sign": {"agree": 2, "disagree": 0}, "on_each_pair's_order": {"agree": 0, "disagree": 0, "too_close_to_tell": 1}}, "all methods": {"on_each_member's_sign": {"agree": 2, "disagree": 0}, "on_each_pair's_order": {"agree": 0, "disagree": 0, "too_close_to_tell": 1}}, "HSE06-D3(BJ) against r²SCAN+rVV10": {"on_each_member's_sign": {"agree": 2, "disagree": 0}, "on_each_pair's_order": {"agree": 0, "disagree": 0, "too_close_to_tell": 1}, "mean_difference": 0.01, "mean_absolute_difference_as_percent_of_the_mean_size": 0.7, "mean_absolute_difference_in_changes_between_members_as_percent_of_their_mean_size": null}, "rev-vdW-DF2 against r²SCAN+rVV10": {"on_each_member's_sign": {"agree": 2, "disagree": 0}, "on_each_pair's_order": {"agree": 0, "disagree": 0, "too_close_to_tell": 1}, "mean_difference": 0.14, "mean_absolute_difference_as_percent_of_the_mean_size": 9.5, "mean_absolute_difference_in_changes_between_members_as_percent_of_their_mean_size": null}, "RPBE against r²SCAN+rVV10": {"on_each_member's_sign": {"agree": 2, "disagree": 0}, "on_each_pair's_order": {"agree": 0, "disagree": 0, "too_close_to_tell": 1}, "mean_difference": 0.57, "mean_absolute_difference_as_percent_of_the_mean_size": 38.8, "mean_absolute_difference_in_changes_between_members_as_percent_of_their_mean_size": null}}}, {"quantity": "the reaction energy, in eV", "methods_and_checks": ["Plane-wave PAW DFT on slabs in the DFT code, with no zero-point terms. A learned potential proposed the structures, r²SCAN+rVV10 converged them, and any other method is a single point on those. This sort of step missed our check against measurements. Against 3 measured activation energies of hydrides' and HCl's sticking on Si(001) and Ge(001), with zero-point terms added and the lowest of our mechanisms for each, r²SCAN+rVV10 was off by 0.33 eV on average (98% of their mean size), and too low in each. On the same structures the error was 0.26 eV (77%) in HSE06-D3(BJ), 0.21 eV (62%) in rev-vdW-DF2, 0.19 eV (57%) in RPBE. An apparent activation energy of sticking is only a rough measure of the saddle's energy from the gas. RPBE has no dispersion term, so can put a state that dispersion binds, as it does a large adsorbed molecule, far too high. The methods' agreement is therefore also counted without it."], "members": [{"member": "at two bonded surface atoms (bare In and bare N)", "r²SCAN+rVV10": -2.31, "HSE06-D3(BJ)": -2.25, "rev-vdW-DF2": -2.08, "RPBE": -1.67}, {"member": "at two top atoms that face each other across a trough (bare In and bare N)", "r²SCAN+rVV10": -1.67, "HSE06-D3(BJ)": -1.69, "rev-vdW-DF2": -1.49, "RPBE": -1.11}], "agreement": {"margin": 0.03, "all methods but RPBE": {"on_each_member's_sign": {"agree": 2, "disagree": 0}, "on_each_pair's_order": {"agree": 1, "disagree": 0}}, "all methods": {"on_each_member's_sign": {"agree": 2, "disagree": 0}, "on_each_pair's_order": {"agree": 1, "disagree": 0}}, "HSE06-D3(BJ) against r²SCAN+rVV10": {"on_each_member's_sign": {"agree": 2, "disagree": 0}, "on_each_pair's_order": {"agree": 1, "disagree": 0}, "mean_difference": 0.02, "mean_absolute_difference_as_percent_of_the_mean_size": 2.0, "mean_absolute_difference_in_changes_between_members_as_percent_of_their_mean_size": 12.5}, "rev-vdW-DF2 against r²SCAN+rVV10": {"on_each_member's_sign": {"agree": 2, "disagree": 0}, "on_each_pair's_order": {"agree": 1, "disagree": 0}, "mean_difference": 0.205, "mean_absolute_difference_as_percent_of_the_mean_size": 10.3, "mean_absolute_difference_in_changes_between_members_as_percent_of_their_mean_size": 7.8}, "RPBE against r²SCAN+rVV10": {"on_each_member's_sign": {"agree": 2, "disagree": 0}, "on_each_pair's_order": {"agree": 1, "disagree": 0}, "mean_difference": 0.6, "mean_absolute_difference_as_percent_of_the_mean_size": 30.2, "mean_absolute_difference_in_changes_between_members_as_percent_of_their_mean_size": 12.5}}}]}